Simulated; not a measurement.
{"formula": "Y2MgRh4P3", "space_group": "P-4m2", "property": "Bader charges", "method": {"name": "r²SCAN, with Bader's analysis of the density", "program": "our DFT code", "known_error": "In our tests on over 100 crystals, our DFT code's and VASP's mean charges of an element differed by 0.01 e in the median, and by about 0.3 e at most, in perchlorates, where our DFT code's match a calculation with all the electrons."}, "notes": ["Sites are numbered by element in the order of the structure's list, and are given only where an element's atoms differ by 0.05 e or more.", "A Bader charge is not an oxidation state: in a salt it's usually smaller, and in an alloy it also counts how the atoms share the space.", "Our own script averages the atoms' charges, and gives any maximum of the density on a bond between two like atoms of a non-metal or metalloid to those atoms.", "Electrons between the atoms, as in an electride, count as an atom's unless the density has a maximum there."], "structure": {"cell": {"a": 3.922, "c": 10.641}, "sites": [["Y", "2g", 0, 0.5, 0.2612], ["Mg", "1a", 0, 0, 0], ["Rh", "1c", 0.5, 0.5, 0.5], ["Rh", "1d", 0, 0, 0.5], ["Rh", "2g", 0, 0.5, 0.8429], ["P", "1b", 0.5, 0.5, 0], ["P", "2g", 0, 0.5, 0.6305]], "relaxed_in": "r²SCAN", "starting_structure": "a calculated one from the Alexandria database"}, "values": {"mean_charges_e": {"Y": 1.78, "Mg": 1.59, "Rh": -0.78, "P": -0.68}, "charges_of_unlike_sites_e": {"Rh1": -0.33, "Rh2": -0.34, "Rh3": -1.22, "P1": -1.09, "P2": -0.47}, "mean_basin_volumes_Å3": {"Y": 14.4, "Mg": 5.4, "Rh": 19.3, "P": 17.5}}, "ground_state": {"method": "r²SCAN", "program": "our DFT code", "energy_above_hull_meV_per_atom": 56, "magnetic_order": "none"}, "run_times": {"this_property": ["Our DFT code, r²SCAN single point with Bader charges (10 atoms, 588 k-points): 35 s on 4 vCPUs (AMD EPYC)."]}}